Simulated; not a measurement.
{"property": "XPS core-level shifts at a defect", "host": "anatase TiO₂", "formula": "TiO2", "space_group": "I4_1/amd", "defect": "Sn on a site of Ti", "symbol": "Sn_Ti(0)", "charge": 0, "series": ["Core-level shifts of the host's atoms around a guest on a site of Ti in anatase TiO₂"], "method": "Every value is calculated by DFT, and not measured, in the plane-wave PAW program VASP 6.6.1. The cell has 162 sites, on a lattice from r²SCAN in our DFT code, with one mean-value k-point, a cutoff of 410 eV and the PAW files O, Sn_d and Ti_sv. The start is the lowest state of this charge in an earlier search of many sites, shapes and spins, in r²SCAN and HSE06. Its relaxation is in the meta-GGA r²SCAN, as a closed shell. That state's bonds, charges and core levels are used to choose at most three atoms, within 5.5 Å of the defect. On that structure, r²SCAN, the screened hybrid HSE06 and the GGA PBEsol give each one's binding energy as the difference of two total energies (ΔSCF), without and with a whole core hole. Its electron leaves the cell, the valence electrons relax, and the atoms and the other core electrons are held. The hole has no spin, and there is no spin–orbit coupling. Such an energy holds a constant of the PAW file, so only its shift is given, from a reference in the same supercell. Our own code aligns each cell with the perfect one by its far atoms' core levels, and takes out the potential of a charged defect's images, as Kumagai and Oba's point charges (Phys. Rev. B 89, 195205) in the crystal's calculated static permittivity. Bader charges are from critic2, with the smooth valence density summed in the whole density's basins, so they can differ from all-electron ones. The warm-ups start from neutral atoms' density, which in a charged cell draws a harmless warning from VASP's mixer (BRMIX).", "definitions": "A positive shift is to a higher binding energy. It's that between two peaks of one sample, with one Fermi level, in the limit of few defects. A defect that moves the Fermi level also moves all the peaks together, which isn't counted. A charged defect's own potential is counted, with no screening by free carriers or by a nearby defect of the other sign. The initial-state part is from the Kohn–Sham core level in the ground state, and the screening part is the rest, which is negative where the electrons screen the hole better than at the reference. The final state is the one that an SCF with a closed shell reached, and there are no satellites, widths or intensities. Few atoms lie beside a dilute defect, so a shift doesn't show that its peak could be seen. A small v is a vacancy.", "lab_check": "This method missed its lab check, whose mark was a mean miss of 25%. On 36 shifts of a host's atom with one or two known bonds changed, r²SCAN's mean miss was 0.63 eV, or 56% of the measured shifts' mean size (59% in HSE06 and 52% in PBEsol). Of the 34 that were measured at 0.3 eV or more, it gave 33 the right sign and 1 almost no shift, but it gave the smaller shift of Si–H in silicon the wrong sign. All are lines of O, C, Si, Ge or As, so no metal's line was checked, and none was measured at a lone defect in a bulk crystal. They are of the same bond at a surface, at an interface or in a film, where its strain, screening and charge differ. Our shift was too large in 13 of the 14 where our defect was charged (mostly O–H), and too small in 15 of the 22 where it was neutral. On 6 shifts between two forms of a guest, mostly in heavily doped or implanted samples, r²SCAN's mean miss was 2.55 eV (89%), with every sign right. Most of that miss is from two shifts in SiO₂ between forms of opposite charge, which it made about 2.5 times too large.", "known_error": "In our tests in r²SCAN, a cell about twice as large moved 35 shifts at 16 charged defects by a mean 0.02 eV (1.5% of their mean size) and at most 0.08, and 12 shifts at 6 neutral ones by a mean 0.04 eV (6%) and at most 0.15, at a deep defect in silicon. A cutoff of 600 eV with harder PAW files for the light elements moved 20 shifts by a mean 0.01 eV (0.7%). Like atoms' core levels in the perfect cells differ by up to 0.04 eV, and mostly by under 0.01, so a shift of under 0.1 eV means little. Searching 47 defects again, with three times the random moves, found a state that was over 0.1 eV lower at 5 of their 154 stable charges (3%), all in oxides.", "notes": ["Sn's own line isn't given, as this defect is the reference for Sn's other forms in this crystal."], "lines": [{"line": "O 1s", "atom": "O6", "which": "the O whose bonds the defect changes most, or one of several such, which is on or near a site of its own, 2.1 Å from the nearest part of the defect", "neighbours_in_r²SCAN": "2 Ti at 1.96 Å and 1 Sn at 2.06 Å", "Bader_charge_in_r²SCAN_e": -1.21, "against": "the line of O in the perfect crystal", "shift_eV": {"r²SCAN": -0.01, "HSE06": -0.04, "PBEsol": -0.01}, "agreement_between_methods": "The three methods agree that it's within 0.1 eV of zero. They span 0.03 eV.", "parts_in_r²SCAN_eV": {"initial_state": -0.14, "screening": 0.13}, "alignment_and_images_included_in_r²SCAN_eV": 0.06, "reference_sites_in_r²SCAN": [{"neighbours": "3 Ti at 1.93 to 1.99 Å", "Bader_charge_e": -1.16}]}, {"line": "Ti 2p", "atom": "Ti15", "which": "of the Ti at and around the defect, the one with the largest initial-state shift, which is on or near a site of its own, 3.8 Å from the nearest part of the defect", "neighbours_in_r²SCAN": "6 O at 1.90 to 2.01 Å", "Bader_charge_in_r²SCAN_e": 2.33, "against": "the line of Ti in the perfect crystal", "shift_eV": {"r²SCAN": -0.03, "HSE06": -0.04, "PBEsol": -0.03}, "agreement_between_methods": "The three methods agree that it's within 0.1 eV of zero. They span 0.01 eV.", "parts_in_r²SCAN_eV": {"initial_state": -0.05, "screening": 0.02}, "alignment_and_images_included_in_r²SCAN_eV": 0.06, "reference_sites_in_r²SCAN": [{"neighbours": "6 O at 1.93 to 1.99 Å", "Bader_charge_e": 2.33}]}], "structure_in_r²SCAN": {"shape": "One Sn lies on a 6-fold site of Ti, with 6 O at 2.01 to 2.06 Å.", "largest_force_eV_per_Å": 0.02, "triplet_above_the_closed_shell_at_this_structure_and_k_point_eV": 2.89, "nearest_and_most_shifted_atoms": {"columns": "atom, x, y and z (Å from the defect's middle), Bader charge (e), and initial-state shift (eV; O 1s and Ti 2p) from its own site in the perfect crystal, or for one of the defect's own atoms from its reference", "rows": ["Sn1 0.000 0.000 0.000 +2.59 –", "O2 1.957 0.000 0.455 -1.21 -0.05", "O3 -0.001 -1.958 -0.455 -1.21 -0.05", "O4 -1.958 -0.001 0.456 -1.21 -0.03", "O5 0.000 1.958 -0.456 -1.21 -0.04", "O6 0.000 0.001 2.061 -1.21 -0.14", "O7 0.000 0.000 -2.061 -1.21 -0.14", "Ti8 -0.003 -1.920 -2.455 +2.33 -0.05", "Ti9 1.922 0.000 2.456 +2.33 -0.05", "Ti10 -1.924 0.001 2.454 +2.33 -0.05", "Ti11 0.000 1.925 -2.454 +2.33 -0.05", "Ti12 3.799 -0.002 0.001 +2.33 -0.05", "Ti13 -3.799 -0.001 0.001 +2.33 -0.05", "Ti14 0.002 3.799 -0.001 +2.33 -0.05", "Ti15 0.002 -3.799 -0.001 +2.33 -0.05", "O16 -1.895 1.907 -2.817 -1.17 +0.00"]}, "primitive_cell_Å": ["-3.7775 0.0000 0.0000", "0.0000 -3.7775 0.0000", "1.8888 1.8888 4.7904"], "supercell_matrix": [[2, -1, 2], [1, -2, -2], [4, 1, 1]], "nearest_image_Å": 12.8}, "run_times": ["r²SCAN relaxation in VASP, with core levels and a triplet's single point (162 atoms): 689 s on 16 vCPUs (AMD EPYC).", "r²SCAN relaxation of the perfect cell in VASP, with core levels and Bader charges (162 atoms): 393 s on 16 vCPUs (AMD EPYC).", "r²SCAN single point in VASP, and its Bader charges in critic2, 2 runs (162 atoms): 346 to 477 s each on 16 vCPUs (AMD EPYC).", "r²SCAN single points without a core hole and with each, in VASP, from a semilocal warm-up, 3 runs (162 atoms): 614 to 1,118 s each on 16 vCPUs (AMD EPYC, Intel Xeon).", "HSE06 single point without a core hole, in VASP, from a semilocal warm-up, 2 runs (162 atoms): 1,443 to 2,746 s each on 16 vCPUs (AMD EPYC, Intel Xeon).", "HSE06 single point with a core hole, in VASP, from a semilocal warm-up, 4 runs (162 atoms): 1,610 to 3,602 s each on 16 vCPUs (AMD EPYC, Intel Xeon).", "PBEsol single points without a core hole and with each, in VASP, from a semilocal warm-up, 3 runs (162 atoms): 368 to 1,057 s each on 16 vCPUs (AMD EPYC).", "PBEsol single point without a core hole, in VASP, from a semilocal warm-up (162 atoms): 159 s on 16 vCPUs (AMD EPYC)."]}